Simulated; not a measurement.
{"formula": "WTe2", "space_group": "Pmn2_1", "property": "surface energy and work function", "of": {"face": "(0 0 1)", "terminations": ["Te, with Te at 0.62 Å and W at 1.97 Å beneath it as cut", "Te, with Te at 0.62 Å and W at 1.97 Å beneath it as cut"]}, "method": {"name": "r²SCAN+rVV10 on a slab", "program": "dft", "known_error": "In our r²SCAN tests, work functions were 0.2 eV too low on average and up to 0.7 (37 faces of 16 crystals), and five elements' mean surface energies within 21% of measurement; compounds' are untested."}, "notes": ["The surface stress is rough: in our test on one face of a metal, it went from 0.8 to 1.9 N/m with the mesh and the thickness.", "Layers, chains or molecules can stay where the learned potential left them, with forces under the limit, so the outer atoms' moves are unsure.", "The cut breaks no bond between nearest neighbours.", "The slab's two sides end in the same planes, but their atoms may lie differently, so its energy and stress are their means, and any pair of numbers has one for each.", "The slab is bare and stoichiometric. A learned potential (PET-OMat) chose its cut and starting positions, from which r²SCAN+rVV10 relaxed it, with its middle held. A reconstruction may have been missed, and no other thickness was tried.", "The values leave out spin–orbit coupling."], "caution": "The crystal's structure or ground state is in some doubt; see the notes after the results.", "values": {"mean_surface_energy_J_per_m2": 0.17, "cleavage_energy_meV_per_A2": 21.7, "work_function_eV": [4.66, 4.65], "mean_tensile_surface_stress_averaged_over_directions_N_per_m": 0.2, "outer_atoms_move_out_from_slab_middle_A": [{"Te": -0.01}, {"Te": -0.01}]}, "measured": ["Measured: work function 4.9 eV ((001) face, laser ARPES)."], "structure": {"cell": {"a": 3.5, "b": 6.278, "c": 14.379}, "sites": [["W", "2a", 0, 0.0565, 0], ["W", "2a", 0, 0.5882, 0.4852], ["Te", "2a", 0, 0.1921, 0.3914], ["Te", "2a", 0, 0.3144, 0.8481], ["Te", "2a", 0, 0.6603, 0.0938], ["Te", "2a", 0, 0.8453, 0.6372]], "relaxed_in": "r²SCAN+rVV10", "starting_structure": "a calculated one from the Materials Project", "slab": {"atoms": 12, "thickness_A": 14.4, "surface_cell": {"a": 3.5, "b": 6.28, "gamma": 90.0}}}, "ground_state": {"method": "r²SCAN+rVV10", "program": "dft", "energy_above_hull_meV_per_atom": 0, "magnetic_order": "none"}, "notes_on_the_results": {"notes": ["The remaining notes are on the crystal's structure and ground state.", "The ground state's bands, in r²SCAN+rVV10, touch or overlap only slightly, and that functional can close a real gap."]}, "run_times": {"this_property": ["The learned potential PET-OMat, first guess at the structure, which DFT may not use (12 atoms): 10 s on 4 vCPUs (AMD EPYC).", "The learned potential PET-OMat, screening and relaxations of candidate slabs (at most 112 atoms, 13 faces): 1.9 min on 16 vCPUs (AMD EPYC).", "r²SCAN+rVV10 relaxation in a fixed cell (12 atoms, 66 k-points, cell with vacuum, 3 steps): 3.0 min on 16 vCPUs (Intel Xeon).", "r²SCAN+rVV10 single point, 2 runs (12 atoms): 36 s (144 k-points, cell with vacuum) and 65 s (720 k-points) on 16 vCPUs.", "Together these used 1.8 vCPU-hours."]}}